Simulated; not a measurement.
{"step": "CH2C(O)NC* → CH2CO* + CN*", "face": "Ni(111)", "about": "Part of a network of reactions for the thermal atomic layer deposition of Ni on itself. The slab was cut from the crystal at rev-vdW-DF2's lattice (a = 3.497 Å), and is 6.1 Å thick, with its lowest 50% of atoms held. It's a magnet in rev-vdW-DF2, with up to 0.7 μB on an atom, and the learned potentials that proposed its structures take no spin. In rev-vdW-DF2's tests of this slab with Cl, CO and an adatom, a finer k-mesh than the energies' moved an energy of adsorption by up to 0.01 eV (0.8%), a wider cell (where the site was the same) by 0.007 eV (0.4%), and more held layers by 0.01 eV (0.6%), where the percentages are of those energies' mean size. r²SCAN+rVV10 makes the clean slab a stronger magnet than rev-vdW-DF2 does (0.81 μB an atom against 0.65), and can stand apart on it: counted from CH₄ and H₂, it puts a C atom 0.48 eV higher, against at most 0.13 on the pure metals without spin.", "method": "Plane-wave PAW DFT in our DFT code. rev-vdW-DF2 made the structures and vibrations, from starts that learned potentials proposed, and r²SCAN+rVV10, optB88-vdW and RPBE are single points on those structures. optB88-vdW is close kin to rev-vdW-DF2, so their agreement shows little, and RPBE has no dispersion, so it binds large fragments too weakly. A star marks what is adsorbed. Each fragment is alone in its cell on a clean face, where a film that grows is crowded and rough. Energies are electronic, with no zero-point energy unless they say so. The slab is Ni64, with its lowest 32 atoms held, in a cell of 0.85 nm² by 22.5 Å, with a dipole correction. Its k-mesh is 2×2 shifted for structures and 3×3 shifted for energies, which are extrapolated from a Gaussian smearing of 0.2 eV. Each energy had a search for lower electronic states. rev-vdW-DF2's also tested for a magnet, and the other methods have spin only where it found one. Wavenumbers are with the slab held still, so by the reduced mass the stretch of a bond to one of its atoms is too low, by up to about half where that atom is much the lighter. Reactants and products are each at their lowest found, and apart, from runs that aren't among those timed here. Atoms count as bonded within 1.22 times the sum of their covalent radii plus 0.1 Å, and hollows of different stacking aren't told apart.", "search": "The learned potential PET-MAD began 18 scans and 40 guesses with the bonds half made, and refined the lowest, which it also tried at 24 other places. Another learned potential climbed from 32 copies of the lowest tops. DFT tried 4 of the lowest paths, and a lower one may exist. Moves between sites and conformers are taken to be faster than the step. One calculator jumped between all these structures, which is the likely cause of any warning on its trajectory's energy.", "known_errors": ["Against 15 barriers of small molecules on Ru, Rh, Ir and NiAl, derived from measurements (three are those of functionals that match molecular beams, one of them RPBE), the mean absolute error was 0.41 eV (46% of the mean size) in rev-vdW-DF2, 0.50 (55%) in r²SCAN+rVV10, 0.35 (39%) in optB88-vdW and 0.16 (18%) in RPBE. On average rev-vdW-DF2 put the 7 from the gas 0.56 eV (77%) too low, the 5 splittings on the surface 0.29 eV (31%) too low and the 3 recombinations 0.28 eV (22%) too high. In rev-vdW-DF2, 29 differences between them of over 0.2 eV (0.87 on average) were 58% off, and 86% had the right sign. So rev-vdW-DF2 missed our pass mark (0.2 eV and 25%, with differences under 50% off and 85% right in sign). RPBE met it. Trends between faces are barely tested. No measured case had a halogen, a precursor or a large ligand, or was on Mo or a silicide.", "A random 162 steps were searched again on PET-MAD alone, about three times as hard and from another seed. In rev-vdW-DF2 its top was over 0.1 eV lower (about 14% of a typical barrier) in 24, and that much higher in 11. Only 10 of the lower ones were converged saddles that lead to the products, and those were at most 0.5 eV lower.", "As a test of the program alone, VASP made r²SCAN+rVV10 single points on the same structures for 1099 steps of smaller fragments without spin. Its barriers differed from our DFT code's by a mean 0.004 eV (0.6% of their mean size), and by at most 0.03."], "outcome": "The top is a saddle that was converged on DFT's forces, with a negative curvature along its mode. DFT relaxations from its two sides gave the structures before and after it. Those could stop at 0.05 eV/Å, so either may be a shelf and no true minimum.", "top_above_the_reactants_eV": {"rev-vdW-DF2": 0.55, "r²SCAN+rVV10": 0.66, "optB88-vdW": 0.56, "RPBE": 0.46, "range": "0.20 eV, 36% of their mean size (0.11 eV without RPBE)"}, "reaction_energy_eV": {"rev-vdW-DF2": -0.09, "r²SCAN+rVV10": -0.23, "optB88-vdW": -0.04, "RPBE": -0.03, "range": "0.20 eV, of values near zero (0.19 eV without RPBE)", "signs": "too near zero to tell"}, "rates": {"about": "By transition-state theory, at kT/h over the highest in free energy of the top and the two sides, with no tunnelling, diffusion or count of equivalent paths. Where two fragments meet, a constant is per site, and is to be multiplied by both coverages. The adsorbate's atoms vibrate harmonically on a rigid slab, with imaginary modes and those under 50 cm⁻¹ raised to that, which understates the entropy of what is loosely bound.", "°C": [200, 300, 400], "forward": {"rev-vdW-DF2_zero_point_change_to_the_top_eV": -0.11, "rev-vdW-DF2_prefactor_over_the_top_at_300_°C_per_s": "3.8e+13", "log10_rate_constant_per_s": {"rev-vdW-DF2": [8.7, 9.6, 10.3], "r²SCAN+rVV10": [7.5, 8.7, 9.5], "optB88-vdW": [8.6, 9.6, 10.3], "RPBE": [9.7, 10.5, 11.0], "range": [2.2, 1.8, 1.5], "range_without_RPBE": [1.2, 0.9, 0.8]}}, "backward": {"rev-vdW-DF2_zero_point_change_to_the_top_eV": -0.01, "rev-vdW-DF2_prefactor_over_the_top_at_300_°C_per_s": "1.0e+13", "log10_rate_constant_per_s": {"rev-vdW-DF2": [6.3, 7.5, 8.3], "r²SCAN+rVV10": [3.5, 5.2, 6.4], "optB88-vdW": [6.6, 7.8, 8.6], "RPBE": [7.8, 8.7, 9.4], "range": [4.3, 3.5, 3.0], "range_without_RPBE": [3.1, 2.6, 2.2]}}}, "in_rev-vdW-DF2": {"apart": {"CH2C(O)NC*": "C to 3 Ni; N to 1 Ni; C to 1 Ni (×2); O to 1 Ni", "CH2CO*": "C to 2 Ni; C to 3 Ni; O to 1 Ni", "CN*": "C to 3 Ni; N to 3 Ni"}, "along_the_path": {"before": {"eV_against_the_top_on_the_structures_mesh": -0.4, "parting_N2–C3_Å": 1.47, "bonded": "C to 3 Ni; N to 1 Ni; C to 2 Ni"}, "top": {"eV_against_the_top_on_the_structures_mesh": 0.0, "parting_N2–C3_Å": 1.97, "bonded": "C to 3 Ni (×2); N to 1 Ni; C to 1 Ni"}, "after": {"eV_against_the_top_on_the_structures_mesh": -0.37, "parting_N2–C3_Å": 2.98, "bonded": "C to 3 Ni (×2); N to 1 Ni; C to 1 Ni"}}, "at_the_top": {"bonds_to_the_slab_Å": {"C1–Ni(s)": [1.88, 1.93, 2.0], "N2–Ni(s)": [2.1], "C3–Ni(s)": [2.04], "C4–Ni(s)": [2.1, 2.15, 2.3]}, "own_bonds_Å": {"C1–N2": 1.24, "C3–C4": 1.47, "C4–H5": 1.12, "C4–H6": 1.11, "C3–O7": 1.19}, "bader_charge_e": -0.83, "bader_charges_e": {"C1": 0.38, "N2": -1.07, "C3": 1.0, "C4": -0.25, "H5": 0.08, "H6": 0.07, "O7": -1.05}, "work_function_eV": {"clean": 5.33, "with_it": 5.45}, "d_band_centre_of_the_bonded_atoms_when_clean_eV": -1.46, "moment_of_the_cell_μB": {"clean": 41.45, "with_it": 39.93}, "largest_move_of_a_slab_atom_Å": 0.14, "wavenumbers_cm-1": "301i 101 129 169 177 266 282 310 359 404 448 493 609 860 959 1010 1273 1601 1796 2742 2899", "structure_Å": "C1 0.00 0.00 1.29; N2 0.34 -0.96 1.99; C3 2.25 -1.41 2.17; C4 2.30 -2.80 1.72; H5 1.34 -3.33 1.98; H6 3.17 -3.31 2.18; O7 2.80 -0.68 2.92; Ni(s) -0.07 -1.53 0.01; Ni(s) -1.26 0.73 0.11; Ni(s) 1.22 0.78 0.02; Ni(s) 2.47 -1.43 0.13; Ni(s) 1.22 -3.62 0.05; Ni(s) 3.68 -3.57 0.05"}}, "run_times": ["a search for a fragment's poses with the learned potential PET-MAD (71 atoms): 476 s on 16 vCPUs (AMD EPYC).", "a search for a step's saddles with the learned potential PET-MAD (71 atoms): 882 s on 16 vCPUs (AMD EPYC).", "rev-vdW-DF2 search for a saddle and its ends in our DFT code, with the learned potential PET-MAD choosing the steps, 2 runs (71 atoms): 496 to 1,119 s each on 16 vCPUs (AMD EPYC).", "rev-vdW-DF2 relaxation of a slab in our DFT code (64 atoms): 78 s on 16 vCPUs (AMD EPYC).", "rev-vdW-DF2 single point on a slab in our DFT code, with a search for lower electronic states, 3 runs (64 to 71 atoms): 144 to 168 s each on 16 vCPUs (AMD EPYC, Intel Xeon).", "r²SCAN+rVV10 single point on a slab in our DFT code, with a search for lower electronic states, 2 runs (64 to 71 atoms): 474 to 550 s each on 16 vCPUs (AMD EPYC, Intel Xeon).", "optB88-vdW single point on a slab in our DFT code, with a search for lower electronic states, 2 runs (64 to 71 atoms): 158 to 218 s each on 16 vCPUs (AMD EPYC).", "RPBE single point on a slab in our DFT code, with a search for lower electronic states, 2 runs (64 to 71 atoms): 204 to 316 s each on 16 vCPUs (Intel Xeon).", "searches for saddles and their ends with a learned potential, and not DFT (71 atoms): 22 s on one shared H100.", "rev-vdW-DF2 force constants of an adsorbate by finite differences in our DFT code, 2 runs (71 atoms): 814 to 1,614 s each on 16 vCPUs (Intel Xeon)."]}